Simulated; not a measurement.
{"formula": "LaSi2P6", "space_group": "Cmc2_1", "property": "orbital make-up of the electronic states", "method": {"name": "r²SCAN, with Löwdin's projections of the states", "program": "our DFT code", "known_error": "In our tests on 61 crystals, our DFT code and VASP agreed within 0.05 eV on a centre and 1 point on a share nine times in ten, but another choice of orbitals often changes a share by 10 to 60% of itself, and typically moves a centre by 0.1 eV, or by 0.3 for an early metal's d and 0.7 for a metal's p."}, "notes": ["Our DFT code projects the states on free atoms' orbitals, made orthogonal by Löwdin's method, and our own script averages over energy, so counts and shares are approximate.", "A shell's centre is the mean energy of the middle 80% of its filled states, over all its element's atoms, and its marks are the means around their 10% and 90% points. Its count includes its share of the bonds, so a formally empty shell has one too.", "Energies are from the valence-band top, and states are counted down to −12 eV, or −17 for La 5d, Si 3p and P 3p. A shell may have gaps between its marks, so its centre is a mean and needn't be a level. Weight in a distant band can pull a mark far out, and the centre too.", "The shares of the highest filled and the lowest empty state are means over any states that are degenerate with them. Those within 0.3 eV can differ, since a flatter band nearby can outweigh that state.", "The rest of the states lies in shells that aren't named, such as most elements' outer s, or in no orbital, as between the atoms. Most metals' empty p shells aren't projected on, so their neighbours' counts and shares take in part of that weight.", "The d shell of La is wide enough to take in part of the neighbours' states, so its weight in the filled states can be too high.", "The f shell of La is empty in the free atom, so its count is mixed in from other states, and its weight in the filled states depends much on the projection.", "r²SCAN puts the empty f levels of La too low, so their share of the lowest empty states can be too high."], "values": {"filled_shells": {"La 5d": {"electrons_per_atom": 1.9, "centre_eV": -2.79, "lower_mark_eV": -9.2, "upper_mark_eV": -0.8}, "La 4f": {"electrons_per_atom": 0.2, "centre_eV": -1.61, "lower_mark_eV": -4.9, "upper_mark_eV": -0.4}, "Si 3p": {"electrons_per_atom": 2.4, "centre_eV": null, "lower_mark_eV": null, "upper_mark_eV": -2.0}, "P 3p": {"electrons_per_atom": 3.6, "centre_eV": -3.46, "lower_mark_eV": -8.5, "upper_mark_eV": -0.9}}, "shares_within_0.3_eV_of_the_valence_band_top_percent": {"P 3p": 78, "La 5d": 6, "La 4f": 4, "Si 3p": 2, "the rest": 11}, "shares_within_0.3_eV_of_the_conduction_band_bottom_percent": {"P 3p": 43, "La 5d": 15, "Si 3p": 9, "La 4f": 8, "the rest": 25}, "shares_of_the_highest_filled_state_percent": {"P 3p": 75, "La 5d": 6, "La 4f": 4, "Si 3p": 2, "the rest": 12}, "shares_of_the_lowest_empty_state_percent": {"P 3p": 43, "La 5d": 16, "Si 3p": 11, "La 4f": 6, "the rest": 23}}, "structure": {"cell": {"a": 10.183, "b": 28.373, "c": 10.474}, "sites": [["La", "4a", 0, 0.0413, 0], ["La", "4a", 0, 0.234, 0.4611], ["La", "4a", 0, 0.31, 0.9804], ["La", "4a", 0, 0.4187, 0.575], ["Si", "8b", 0.1608, 0.0807, 0.3981], ["Si", "8b", 0.1707, 0.4336, 0.2164], ["Si", "8b", 0.1712, 0.1785, 0.1899], ["Si", "8b", 0.1772, 0.1649, 0.8569], ["P", "4a", 0, 0.0429, 0.2981], ["P", "4a", 0, 0.0774, 0.7182], ["P", "4a", 0, 0.1554, 0.7239], ["P", "4a", 0, 0.2267, 0.1732], ["P", "4a", 0, 0.3173, 0.6979], ["P", "4a", 0, 0.3455, 0.3666], ["P", "4a", 0, 0.4257, 0.9362], ["P", "4a", 0, 0.4683, 0.113], ["P", "8b", 0.1537, 0.0478, 0.5964], ["P", "8b", 0.1553, 0.3547, 0.223], ["P", "8b", 0.1604, 0.458, 0.8238], ["P", "8b", 0.1653, 0.2669, 0.6898], ["P", "8b", 0.1995, 0.4707, 0.4014], ["P", "8b", 0.2035, 0.156, 0.3953], ["P", "8b", 0.2053, 0.1233, 0.0386], ["P", "8b", 0.2063, 0.2415, 0.8851]], "relaxed_in": "r²SCAN", "starting_structure": "a calculated one from the Materials Project"}, "ground_state": {"method": "r²SCAN", "program": "our DFT code", "energy_above_hull_meV_per_atom": 0, "magnetic_order": "none"}, "notes_on_the_results": {"notes": ["Part of Si 3p lies far down, among the s bands, which pull its lower mark down to −11.6 eV, and can pull its centre too, which comes out at −5.57 eV, so neither is given as a value.", "The remaining notes are on the crystal's structure and ground state.", "At its size, the gap in r²SCAN is typically 20 to 40% too narrow, by our tests, and can be under half the real one."]}, "run_times": {"this_property": ["Our DFT code, r²SCAN single point with density of states (72 atoms, 3×3×3 k-mesh, 6×6×6 k-mesh for the density of states): 17 min on 16 vCPUs (AMD EPYC)."]}}